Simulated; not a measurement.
{"formula": "Cs2MnP2Se6", "space_group": "P2_1/c", "property": "band gap and magnetic moments under pressure", "method": {"name": "r²SCAN+rVV10, from cells of slightly less and more volume with the shape and atoms relaxed, at 0 K", "program": "dft", "known_error": "In our tests of r²SCAN on nine mostly stiff crystals without moments, the gap's dE/d ln V was on average 1.0 eV from the measured one and its dE/dP 7 meV per GPa, though a soft crystal's error per GPa can be many times that, and those tests say nothing of a magnet's slopes."}, "notes": ["The remaining notes are on the crystal's structure and ground state.", "Without a U, the gap in r²SCAN+rVV10 of a compound with moments on an open d shell can be several times too narrow.", "r²SCAN+rVV10 can choose the wrong magnetic order, or give one to a crystal that really has none."], "values": {"gap_slope_with_pressure_meV_per_GPa": -60.7, "gap_slope_with_log_volume_eV": 1.12, "least_direct_gap_slope_with_log_volume_eV": 1.08, "log_moment_slope_with_log_volume": 0.03, "hydrostatic_bulk_modulus_GPa": 18.4}, "structure": {"cell": {"a": 6.405, "b": 12.955, "c": 9.927, "beta": 127.21}, "sites": [["Cs", "4e", 0.2776, 0.1707, 0.5237], ["Mn", "2a", 0, 0, 0], ["P", "4e", 0.3359, 0.5396, 0.3806], ["Se", "4e", 0.0197, 0.0742, 0.752], ["Se", "4e", 0.2259, 0.6692, 0.4668], ["Se", "4e", 0.4941, 0.08, 0.2465]], "relaxed_in": "r²SCAN+rVV10", "starting_structure": "a calculated one from the Materials Project"}, "ground_state": {"method": "r²SCAN+rVV10", "program": "dft", "energy_above_hull_meV_per_atom": 0, "band_gap_eV": 1.82, "magnetic_order": "antiferromagnetic"}, "notes_on_the_results": {"notes": ["With 2% less and more volume (steps of 0.02 in ln V), and the shape and atoms relaxed, in the same magnetic order, the pressure changes by +0.39 and −0.35 GPa, which is a bulk modulus of 18.4 GPa. Each 1% of volume changes a by 0.22%, b by 0.35% and c by 0.31%, and the angles too.", "The r²SCAN+rVV10 gap changes by −23 meV when squeezed and by +21 meV when stretched, so dE/d ln V is 1.12 eV and dE/dP is −60.7 meV per GPa.", "The least direct gap changes by −23 meV when squeezed and by +21 meV when stretched, so its dE/d ln V is 1.08 eV and its dE/dP is −58.6 meV per GPa.", "The integral of the spin density's size, which is 0.45 μB per atom, changes by −0.06% when squeezed and by +0.05% when stretched, so d ln m/d ln V is 0.03."]}, "run_times": {"this_property": ["r²SCAN+rVV10 relaxation in a fixed cell, 9 runs (44 atoms, 36 k-points, spin-polarised): from 54 s (1 step) to 2.6 min (5 steps) on 16 vCPUs (AMD EPYC), summing to 15 min.", "r²SCAN+rVV10 single point with band energies, 3 runs (44 atoms, 36 k-points, bands at 20 k-points, spin-polarised): 76 to 84 s each on 16 vCPUs (AMD EPYC), summing to 4.0 min.", "Together these used 5.1 vCPU-hours."]}}